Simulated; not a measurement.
{"formula": "WOF3", "space_group": "P2_12_12_1", "property": "electronic permittivity and Born charges", "method": {"name": "HSE06 perturbation theory, with the ions held, on the structure from r²SCAN+U (U = 3 eV on W), in its magnetic order", "program": "dft", "known_error": "In our tests of HSE06 on 15 magnetic insulators, beside four in which it gave no value or didn't finish, the electronic permittivity was typically 6% from the measured one, and no crystal's mean error was much over 10%, except in two compounds of Eu, whose values were 20 and 51% too high, but no tested crystal had a moment on a 4d or 5d metal."}, "notes": ["The indices and the reflectance, at normal incidence, hold well below the gap and above the vibrations, and the polarisability is by Clausius and Mossotti's relation. A single permittivity is a mean over directions, and the single index and the reflectance follow from the mean electronic permittivity. The principal indices are listed lowest first, and the birefringence is their spread.", "Tensors have x along a and y in the plane of a and b, and a Born tensor is that of the atom at its site's listed position, with a row for each direction of the field. An element's sites are numbered in the structure's order.", "The structure's stability wasn't tested in HSE06.", "The values leave out spin–orbit coupling.", "The remaining notes are on the crystal's structure and ground state.", "The gap in r²SCAN+U may be too narrow, but a U on Mo or W can also open a gap in a crystal that is really a metal.", "The magnetic orders were compared without spin–orbit coupling, which is strong on W, and can change which is lowest.", "r²SCAN+U can choose the wrong magnetic order, or give one to a crystal that really has none.", "A U can give moments to a compound with one d electron that really has none, as it does the metal SrVO₃, and VO₂, whose ions really pair."], "caution": "Some of these results are doubtful; see the notes after them.", "values": {"electronic_permittivity": 3.83, "refractive_index": 1.96, "principal_refractive_indices": [1.748, 1.864, 2.226], "birefringence": 0.478, "reflectance_below_the_gap": 0.105, "electronic_polarisability_Å3_per_formula_unit": 7.57, "electronic_permittivity_tensor": [[3.05, 0, 0], [0, 4.95, 0], [0, 0, 3.47]], "born_charges_e": [{"site": "W", "mean": 5.49, "tensor": [[5.17, -0.38, 0.31], [-1.04, 6.08, 0.36], [-0.4, 0.29, 5.22]]}, {"site": "O", "mean": -1.76, "tensor": [[-0.97, 0.44, 0.22], [1.33, -3.08, -1.34], [0.47, -0.75, -1.23]]}, {"site": "F1", "mean": -1.01, "tensor": [[-1.95, 0.18, 0.81], [0.38, -0.5, -0.12], [0.17, -0.01, -0.57]]}, {"site": "F2", "mean": -1.43, "tensor": [[-1.45, -0.54, -1.0], [-0.69, -0.9, -0.59], [-1.47, -0.77, -1.95]]}, {"site": "F3", "mean": -1.29, "tensor": [[-0.79, 0.45, 0.47], [0.5, -1.6, -0.76], [0.48, -0.84, -1.47]]}]}, "structure": {"cell": {"a": 5.103, "b": 5.556, "c": 9.226}, "sites": [["W", "4a", 0.1521, 0.1273, 0.1424], ["O", "4a", 0.0152, 0.3785, 0.2418], ["F", "4a", 0.0287, 0.898, 0.7407], ["F", "4a", 0.1714, 0.6447, 0.4978], ["F", "4a", 0.2606, 0.8948, 0.0098]], "relaxed_in": "r²SCAN+U (U = 3 eV on W)", "starting_structure": "a calculated one from the Alexandria database"}, "ground_state": {"method": "r²SCAN+U", "program": "dft", "energy_above_hull_meV_per_atom": 0, "magnetic_order": "antiferromagnetic"}, "notes_on_the_results": {"notes": ["Where the gap without exact exchange is narrow or closed, as it is here, HSE06's electronic permittivity can be far off."]}, "run_times": {"this_property": ["HSE06 single point (20 atoms, 36 k-points, spin-polarised): 6.6 min on 16 vCPUs (Intel Xeon).", "HSE06 DFPT permittivity and Born charges with their ground state (20 atoms, 36 k-points, further k-points of its own for the field's response, spin-polarised): 38 min on 32 vCPUs (Intel Xeon).", "Together these used 22 vCPU-hours."]}}